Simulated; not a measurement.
{"formula": "CdGaAsS", "space_group": "R3m", "property": "Seebeck coefficient against doping and temperature", "of": {"carriers": "electrons"}, "method": {"name": "Boltzmann equation at a constant relaxation time, on r²SCAN's bands with spin–orbit coupling", "program": "The DFT code and BoltzTraP2 26.3.1", "known_error": "In our tests on 18 doped crystals with gaps under 1 eV in r²SCAN, it missed 76 measured coefficients by 24 μV/K in the median, and nine in ten by under 100."}, "notes": ["BoltzTraP2 interpolated the bands from 142 k-points that symmetry leaves distinct, and misses further points near the edges by about 1 meV.", "Each mass is that of one parabolic band with as many electrons and the same conductivity or Seebeck coefficient.", "The values without an axis are for grains of all orientations side by side.", "While one sign of carrier conducts, the coefficient depends on how the relaxation time changes with energy, and not on its length. The second set of values has scattering in proportion to the density of states, which in doped crystals missed measurements by more, nearly always falling short, and sometimes had the wrong sign.", "Doping only moves the Fermi level in the static crystal's bands, which is crude at 10²¹ per cm³. Phonon drag and polarons are left out, and whether the crystal can be so doped or so heated isn't calculated."], "caution": "Some of these results are doubtful; see the notes after them.", "structure": {"cell": {"a": 4.05, "c": 20.212}, "sites": [["Cd", "3a", 0, 0, 0], ["Ga", "3a", 0, 0, 0.4996], ["As", "3a", 0, 0, 0.8709], ["S", "3a", 0, 0, 0.3844]], "relaxed_in": "r²SCAN", "starting_structure": "a calculated one, made by putting other elements into a structure from the Materials Project or the Crystallography Open Database and relaxing it with the learned potential PET-OMat"}, "values": {"net_doping_per_cm3": [1e+18, 1e+19, 1e+20, 1e+21], "seebeck_coefficient_microvolt_per_K": {"300 K": [-178, -56, null, null], "600 K": [-267, -108, null, null], "900 K": [-325, -152, null, null]}, "seebeck_coefficient_with_scattering_by_density_of_states_microvolt_per_K": {"300 K": [-129, -23, null, null], "600 K": [-206, -54, null, null], "900 K": [-257, -86, null, null]}, "seebeck_coefficient_by_axis_microvolt_per_K": {"a": {"300 K": [-178, -56, null, null], "600 K": [-266, -107, null, null], "900 K": [-324, -152, null, null]}, "c": {"300 K": [-180, -57, null, null], "600 K": [-269, -109, null, null], "900 K": [-326, -152, null, null]}}, "conductivity_over_relaxation_time_1e18_per_ohm_m_s": {"300 K": [0.33, 2.7, null, null], "600 K": [0.29, 2.5, null, null], "900 K": [0.26, 2.3, null, null]}, "conductivity_over_relaxation_time_by_axis_1e18_per_ohm_m_s": {"a": {"300 K": [0.38, 3.0, null, null], "600 K": [0.33, 2.8, null, null], "900 K": [0.3, 2.6, null, null]}, "c": {"300 K": [0.23, 1.9, null, null], "600 K": [0.21, 1.8, null, null], "900 K": [0.19, 1.7, null, null]}}, "undoped_seebeck_coefficient_microvolt_per_K": {"600 K": -535, "900 K": -366}, "undoped_seebeck_coefficient_with_scattering_by_density_of_states_microvolt_per_K": {"600 K": -765, "900 K": -510}, "undoped_seebeck_coefficient_by_axis_microvolt_per_K": {"a": {"600 K": -477, "900 K": -326}, "c": {"600 K": -748, "900 K": -514}}, "undoped_conductivity_over_relaxation_time_1e18_per_ohm_m_s": {"600 K": 0.00037, "900 K": 0.014}, "undoped_conductivity_over_relaxation_time_by_axis_1e18_per_ohm_m_s": {"a": {"600 K": 0.00044, "900 K": 0.016}, "c": {"600 K": 0.00024, "900 K": 0.0091}}, "undoped_carriers_of_each_sign_per_cm3": {"600 K": 1000000000000000.0, "900 K": 4.4e+16}, "fermi_level_above_the_conduction_band_bottom_eV": {"300 K": [0.03, 0.18, null, null], "600 K": [-0.02, 0.17, null, null], "900 K": [-0.09, 0.14, null, null]}, "conductivity_mass_in_electron_masses": {"300 K": [0.086, 0.11, null, null], "600 K": [0.096, 0.11, null, null], "900 K": [0.11, 0.12, null, null]}, "seebeck_mass_in_electron_masses": {"300 K": [0.079, 0.088, null, null], "600 K": [0.084, 0.091, null, null], "900 K": [0.09, 0.097, null, null]}, "highest_power_factor_over_relaxation_time_1e10_W_per_m_K2_s": {"300 K": 1.1, "600 K": 3.0, "900 K": 5.6}, "doping_at_that_power_factor_per_cm3": {"300 K": 2e+18, "600 K": 6e+18, "900 K": 8e+19}, "seebeck_coefficient_at_that_power_factor_microvolt_per_K": {"300 K": -136, "600 K": -136, "900 K": -69}, "with_a_coefficient_of_at_least_100_microvolt_per_K": {"highest_power_factor_over_relaxation_time_1e10_W_per_m_K2_s": {"900 K": 5.5}, "doping_at_that_power_factor_per_cm3": {"900 K": 1e+19}, "seebeck_coefficient_at_that_power_factor_microvolt_per_K": {"900 K": -130}}, "gap_of_these_bands_eV": 0.91}, "ground_state": {"method": "r²SCAN", "program": "dft", "energy_above_hull_meV_per_atom": 12, "magnetic_order": "none"}, "notes_on_the_results": {"notes": ["The bands have a gap of 0.91 eV, against a gap of 1.00 eV without spin–orbit coupling.", "Within 0.3 eV of their bottom, the conduction bands have minima at Γ (one valley).", "The undoped values hang on the gap, and the coefficient above all on the assumption that electrons and holes have the same relaxation time. At 600 and 900 K they hold only for a perfect crystal, since a real one's defects can outnumber so few carriers. At 300 K the gap is too wide for the sums to give them.", "A null Seebeck coefficient at one doping is where the Fermi level would lie over 0.5 eV beyond the gap, which wasn't calculated.", "The highest power factor is sought among the dopings of 10¹⁷ to 10²¹ per cm³ that give the coefficient the carriers' own sign, and leave the Fermi level within 0.5 eV of the gap. At 900 K it is still rising at one of those limits. At 900 K its coefficient is under 100 μV/K in size, so the carriers' own conduction of heat would leave a poor thermoelectric.", "The remaining notes are on the crystal's structure and ground state.", "At its size, the gap in r²SCAN is typically 20 to 40% too narrow, by our tests, and can be under half the real one."]}, "run_times": {"this_property": ["r²SCAN+SOC single point with band energies, 4 runs (4 atoms, 196 k-points): from 18 s (bands at 16 k-points) to 26 s (bands at 58 k-points) on 4 vCPUs (AMD EPYC), summing to 90 s.", "BoltzTraP2, band interpolation and Boltzmann transport (4 atoms, 10 bands, 142 irreducible k-points): 18 s on 4 vCPUs (AMD EPYC).", "BoltzTraP2, band interpolation and search for valleys (4 atoms, 10 bands, 142 irreducible k-points): 16 s on 4 vCPUs (AMD EPYC).", "Together these used 8.3 vCPU-minutes."]}}